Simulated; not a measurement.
{"material": "amorphous Ge₂₆In₁₉Se₅₅", "family": "selector and phase-change alloys", "design": {"base": "Se", "second": "Ge", "second_percent": 26, "third": "In", "third_percent": 19, "fourth": null, "fourth_percent": 0}, "nominal_atomic_percent": {"Ge": 26.0, "In": 19.0, "Se": 55.0}, "method": "One cell of this glass, which learned potentials quenched from the melt and DFT then relaxed. One cell's values scatter about the glass's. The melts were cooled under a load, which was chosen to bring six trial glasses near their measured densities. So fast a quench leaves more disorder than a real glass has, and the composition may really crystallise or unmix. VASP then calculated the cells in r²SCAN+rVV10 at one k-point, without spin. A cell counts as relaxed if no force is over 0.15 eV/Å. A learned potential proposes how the ions follow a strain or a field, and directions in which it slides are pinned. That can leave one cell's modulus a fifth too high. The moduli are Voigt's averages, an upper bound. Neighbours are counted within 0.4 Å of the sum of their covalent radii but not across four-membered rings, and their means are over the atoms. The mean bond length averages each kind of bond's median. The formation energy is from the elements' crystals and molecules, whose runs had their own cutoff and k-meshes, with no correction. The electrons' responses are plain r²SCAN's. The spectrum is of independent electrons on a finer mesh, with the empty bands raised by HSE06's shift. Tauc's line is fitted where α is 100,000 to 400,000 per cm. The index is at 1550 nm, from that spectrum alone. The index leaves out the defects' absorption, below the Tauc gap or under 0.25 eV in r²SCAN. A nearly gapless cell's index can be a fifth from the others'.", "check_against_measurements": {"summary": "Against measurements on chalcogenide films and glasses, this method's mean error, and its root-mean-square error in a change, were: density 3% low and 4% (32 cases, and 1 with no value); Young's modulus 14% low and 20% (32 cases); index 7% high and 11% (18 cases); dielectric constant κ 4% high and 24% (8 cases, and 2 with no value); Tauc gap 22% low and 29% (27 cases). Over amorphous materials of all sorts, they were 1% high and 2% for 50 bond lengths, and 1% high and 13% for 53 coordination numbers. Between like materials the Tauc gap did no better than predicting no change. There were too few cases to judge dielectric constant κ. No formation energy or thermal conductivity was compared.", "properties": {"density": {"bar": "met", "least_change_taken_as_resolved": "10%"}, "Young's modulus": {"bar": "missed, with an error in a change of 20%, against a bar of 13% and 44% for predicting no change", "least_change_taken_as_resolved": "22%"}, "refractive index": {"bar": "missed, with an error in a change of 11%, against a bar of 3.5% and 22% for predicting no change", "least_change_taken_as_resolved": "13%"}, "mean bond length": {"bar": "missed, with an error in a change of 2.7% among films, against a bar of 2% and 22% for predicting no change", "least_change_taken_as_resolved": "4%"}, "mean coordination number": {"bar": "missed, with an error in a change of 13% (15% among films), against a bar of 10% and 69% for predicting no change", "least_change_taken_as_resolved": "17%"}}, "failed": {"Tauc gap, between like materials": "an error in a change of 29%, against a bar of 9% and 24% for predicting no change"}}, "atoms_in_the_cell": {"Ge": 27, "In": 20, "Se": 57}, "density_g_per_cm3": 5.199, "youngs_modulus_gpa": 30.824, "mean_coordination": 3.365, "mean_bond_length_angstrom": 2.62, "formation_energy_ev_per_atom": -0.341, "bulk_modulus_gpa": 24.035, "shear_modulus_gpa": 11.982, "failures": [], "structure_from_the_learned_potential": {"cubic_cell_side_angstrom": 14.076, "positions_angstrom": {"Ge": [[12.866, 10.818, 9.66], [0.449, 12.348, 8.446], [0.76, 9.624, 10.847], [3.804, 10.995, 8.825], [0.5, 6.72, 5.243], [11.078, 5.561, 4.98], [7.406, 5.781, 6.075], [6.707, 12.909, 2.759], [8.407, 5.142, 10.343], [10.694, 11.301, 0.285], [3.909, 11.496, 6.218], [11.908, 4.505, 10.073], [5.827, 13.777, 8.869], [3.652, 8.414, 12.992], [2.024, 2.749, 6.315], [8.593, 4.684, 0.389], [10.647, 9.68, 11.216], [2.083, 1.465, 2.045], [7.42, 3.571, 4.195], [4.615, 3.208, 8.42], [0.973, 13.362, 13.049], [3.594, 2.193, 11.355], [1.369, 10.841, 13.11], [13.917, 4.601, 2.38], [10.028, 3.405, 4.411], [1.411, 1.558, 9.313], [10.467, 2.326, 12.002]], "In": [[8.519, 1.799, 7.62], [11.002, 13.98, 4.793], [9.735, 0.868, 1.381], [12.568, 10.645, 5.616], [5.101, 12.908, 12.319], [4.894, 0.471, 4.268], [3.721, 10.436, 2.372], [6.135, 5.777, 11.666], [11.53, 7.601, 0.092], [13.821, 2.228, 13.432], [4.119, 6.468, 7.128], [10.3, 8.499, 7.441], [8.068, 8.433, 13.428], [8.77, 11.688, 7.622], [1.321, 7.91, 1.905], [1.138, 13.652, 5.079], [10.042, 7.586, 3.634], [5.474, 1.987, 0.54], [6.483, 9.368, 4.85], [1.353, 6.038, 9.473]], "Se": [[6.364, 7.675, 7.347], [11.157, 12.541, 7.078], [10.394, 0.254, 13.051], [12.045, 3.994, 12.69], [11.474, 2.041, 2.942], [2.448, 12.76, 9.796], [3.936, 7.878, 1.425], [10.797, 2.13, 6.36], [1.467, 3.649, 0.712], [8.664, 9.548, 9.081], [12.83, 9.071, 7.875], [9.781, 5.954, 7.059], [3.803, 10.916, 13.508], [13.657, 8.523, 4.041], [2.962, 9.056, 9.986], [3.956, 5.426, 9.66], [4.548, 3.843, 12.99], [4.338, 2.602, 2.793], [8.891, 10.909, 12.617], [7.854, 2.745, 1.656], [8.368, 3.451, 12.306], [5.835, 11.543, 10.092], [1.26, 11.289, 6.399], [9.769, 9.097, 1.452], [10.926, 2.209, 9.723], [7.439, 7.124, 3.884], [0.792, 2.124, 4.196], [5.799, 1.078, 11.005], [3.119, 0.506, 13.29], [8.323, 13.805, 9.171], [13.829, 6.424, 0.48], [0.071, 3.784, 9.233], [3.834, 9.312, 4.922], [3.367, 0.656, 6.428], [0.953, 10.507, 1.42], [13.116, 5.126, 6.143], [6.683, 13.72, 0.301], [4.291, 4.094, 6.032], [7.266, 1.358, 5.274], [1.868, 5.713, 3.59], [5.89, 8.449, 11.895], [10.507, 5.356, 1.488], [10.051, 9.744, 5.129], [0.095, 7.353, 11.278], [12.446, 9.968, 13.195], [9.216, 12.915, 2.955], [13.993, 0.623, 11.282], [13.903, 0.458, 7.642], [13.708, 0.038, 0.789], [6.798, 11.728, 5.937], [6.424, 10.567, 2.249], [3.059, 12.917, 3.175], [13.016, 12.565, 3.811], [1.72, 7.507, 7.19], [6.843, 6.195, 0.415], [10.008, 7.232, 12.025], [7.111, 3.77, 8.601]]}}, "structure_relaxed_by_dft": {"cubic_cell_side_angstrom": 14.09, "positions_angstrom": {"Ge": [[12.813, 11.081, 9.718], [0.51, 12.47, 8.476], [0.695, 9.736, 10.87], [3.782, 10.951, 8.793], [0.492, 6.68, 5.205], [11.085, 5.68, 5.18], [7.417, 5.905, 6.112], [6.746, 12.961, 2.617], [8.385, 4.507, 10.727], [10.602, 11.373, 0.307], [3.911, 11.493, 6.194], [11.66, 4.236, 10.094], [5.643, 13.669, 8.743], [3.704, 8.317, 12.97], [2.251, 2.681, 6.317], [9.054, 4.883, 0.052], [10.632, 9.73, 11.224], [2.078, 1.484, 1.983], [7.495, 3.628, 4.086], [4.653, 3.25, 8.508], [0.995, 13.29, 13.166], [3.091, 2.16, 11.632], [1.438, 10.831, 13.134], [13.808, 4.745, 2.208], [10.056, 3.529, 4.472], [1.561, 1.955, 8.801], [10.28, 2.011, 11.966]], "In": [[8.343, 1.849, 7.571], [10.947, 0.003, 4.898], [9.793, 0.97, 1.478], [12.558, 10.732, 5.721], [5.064, 12.948, 12.269], [4.925, 0.473, 4.088], [3.736, 10.445, 2.325], [6.283, 5.567, 12.045], [11.644, 7.71, 0.07], [13.451, 1.93, 13.469], [4.113, 6.492, 7.172], [10.302, 8.572, 7.506], [8.075, 8.417, 13.437], [8.71, 11.788, 7.721], [1.394, 7.853, 1.906], [1.136, 13.72, 5.053], [10.174, 7.618, 3.597], [5.777, 2.079, 0.457], [6.518, 9.428, 4.842], [1.333, 6.123, 9.451]], "Se": [[6.315, 7.807, 7.361], [11.124, 12.647, 7.174], [10.883, 0.193, 13.335], [11.736, 3.844, 12.726], [11.552, 2.127, 3.104], [2.542, 12.807, 9.728], [4.016, 7.862, 1.396], [10.684, 2.272, 6.475], [1.217, 3.492, 0.581], [8.624, 9.61, 9.149], [12.826, 9.221, 7.979], [9.776, 6.006, 7.266], [3.894, 10.858, 13.489], [13.638, 8.493, 4.033], [2.848, 9.056, 9.95], [3.955, 5.463, 9.684], [4.451, 3.813, 13.099], [4.399, 2.601, 2.633], [8.822, 10.92, 12.597], [8.058, 2.949, 1.603], [7.989, 2.389, 11.962], [5.818, 11.494, 10.084], [1.252, 11.353, 6.421], [9.802, 9.182, 1.435], [11.137, 1.806, 9.801], [7.53, 7.204, 3.911], [0.923, 2.233, 4.277], [5.26, 1.099, 10.782], [3.147, 0.392, 13.518], [8.14, 13.929, 9.205], [13.987, 6.466, 0.286], [0.078, 3.855, 9.504], [3.849, 9.313, 4.859], [3.522, 0.577, 6.355], [0.986, 10.442, 1.424], [13.16, 5.083, 6.181], [6.827, 13.734, 0.15], [4.317, 4.112, 6.017], [7.286, 1.377, 5.163], [1.879, 5.696, 3.542], [5.919, 8.233, 11.809], [10.696, 5.664, 1.725], [10.087, 9.773, 5.156], [14.052, 7.476, 11.178], [12.465, 10.147, 13.216], [9.25, 12.972, 2.978], [14.067, 0.388, 11.385], [13.962, 0.55, 7.57], [13.884, 13.925, 1.001], [6.815, 11.813, 5.906], [6.466, 10.606, 2.202], [3.012, 12.948, 3.096], [12.966, 12.633, 3.889], [1.703, 7.537, 7.134], [7.05, 6.228, 0.542], [10.09, 7.283, 12.01], [7.119, 3.963, 8.561]]}}, "run_times": ["melt and quench on a learned NEP in LAMMPS, and an anneal on PET-MAD-S 1.6, 6 runs (96 to 104 atoms): 1,076 to 1,614 s each on 4 vCPUs (AMD EPYC).", "r²SCAN+rVV10 relaxation in VASP, 6 runs (96 to 104 atoms): 539 to 1,542 s each on 16 vCPUs (AMD EPYC).", "r²SCAN response to a field in VASP, 4 runs (96 to 104 atoms): 1,726 to 3,293 s each on 16 vCPUs (AMD EPYC, Intel Xeon).", "r²SCAN+rVV10 force constants in VASP, 4 runs (96 to 104 atoms): 478 to 898 s each on 16 vCPUs (AMD EPYC, Intel Xeon).", "r²SCAN+rVV10 elastic constants in VASP, 6 runs (96 to 104 atoms): 690 to 1,358 s each on 16 vCPUs (AMD EPYC, Intel Xeon).", "HSE06 levels in VASP, 4 runs (96 to 104 atoms): 126 to 795 s each on 16 vCPUs (AMD EPYC, Intel Xeon).", "r²SCAN optical spectrum in VASP, 4 runs (96 to 104 atoms): 438 to 585 s each on 16 vCPUs (AMD EPYC, Intel Xeon)."]}